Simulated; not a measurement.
{"step": "SiBr2CH3* → CH3* + SiBr2*", "face": "tetragonal MoSi₂(110)", "about": "Part of a network of reactions for the thermal atomic layer deposition of MoSi2 on itself. The slab was cut from the crystal at rev-vdW-DF2's lattice (a = 3.215, c = 7.867 Å), and is 6.8 Å thick, with its lowest 50% of atoms held and Mo and Si outermost. In rev-vdW-DF2 its surface energy is 8% above that of the lowest face that was tried, (112), at chemical potentials midway between those of the film's equilibria with its two neighbouring solids. In rev-vdW-DF2's tests of this slab with Cl, CO and an adatom, a finer k-mesh than the energies' moved an energy of adsorption by up to 0.005 eV (0.2%), a wider cell (where the site was the same) by 0.007 eV (0.3%), and more held layers by 0.04 eV (2.1%), where the percentages are of those energies' mean size. The film is taken to be this form of the crystal, though it may grow in another, or be amorphous.", "method": "Plane-wave PAW DFT in our DFT code. rev-vdW-DF2 made the structures and vibrations, from starts that learned potentials proposed, and r²SCAN+rVV10, optB88-vdW and RPBE are single points on those structures. optB88-vdW is close kin to rev-vdW-DF2, so their agreement shows little, and RPBE has no dispersion, so it binds large fragments too weakly. A star marks what is adsorbed. Each fragment is alone in its cell on a clean face, where a film that grows is crowded and rough. Energies are electronic, with no zero-point energy unless they say so. The slab is Mo28Si56, with its lowest 42 atoms held, in a cell of 1.25 nm² by 25 Å, with a dipole correction. Its k-mesh is 2×2 shifted for structures and 3×3 for energies, which are extrapolated from a Gaussian smearing of 0.2 eV. Each energy had a search for lower electronic states. rev-vdW-DF2's also tested for a magnet, and the other methods have spin only where it found one. Wavenumbers are with the slab held still, so by the reduced mass the stretch of a bond to one of its atoms is too low, by up to about half where that atom is much the lighter. Reactants and products are each at their lowest found, and apart, from runs that aren't among those timed here. Atoms count as bonded within 1.22 times the sum of their covalent radii plus 0.1 Å, and hollows of different stacking aren't told apart.", "search": "The learned potential PET-MAD began 18 scans and 40 guesses with the bonds half made, and refined the lowest, which it also tried at 24 other places. Another learned potential climbed from 32 copies of the lowest tops. DFT tried 4 of the lowest paths, and a lower one may exist. Moves between sites and conformers are taken to be faster than the step. One calculator jumped between all these structures, which is the likely cause of any warning on its trajectory's energy.", "known_errors": ["Against 15 barriers of small molecules on Ru, Rh, Ir and NiAl, derived from measurements (three are those of functionals that match molecular beams, one of them RPBE), the mean absolute error was 0.41 eV (46% of the mean size) in rev-vdW-DF2, 0.50 (55%) in r²SCAN+rVV10, 0.35 (39%) in optB88-vdW and 0.16 (18%) in RPBE. On average rev-vdW-DF2 put the 7 from the gas 0.56 eV (77%) too low, the 5 splittings on the surface 0.29 eV (31%) too low and the 3 recombinations 0.28 eV (22%) too high. In rev-vdW-DF2, 29 differences between them of over 0.2 eV (0.87 on average) were 58% off, and 86% had the right sign. So rev-vdW-DF2 missed our pass mark (0.2 eV and 25%, with differences under 50% off and 85% right in sign). RPBE met it. Trends between faces are barely tested. No measured case had a halogen, a precursor or a large ligand, or was on Mo or a silicide.", "A random 162 steps were searched again on PET-MAD alone, about three times as hard and from another seed. In rev-vdW-DF2 its top was over 0.1 eV lower (about 14% of a typical barrier) in 24, and that much higher in 11. Only 10 of the lower ones were converged saddles that lead to the products, and those were at most 0.5 eV lower.", "As a test of the program alone, VASP made r²SCAN+rVV10 single points on the same structures for 1099 steps of smaller fragments without spin. Its barriers differed from our DFT code's by a mean 0.004 eV (0.6% of their mean size), and by at most 0.03."], "outcome": "The top is a saddle that was converged on DFT's forces, with a negative curvature along its mode. DFT relaxations from its two sides gave the structures before and after it. Those could stop at 0.05 eV/Å, so either may be a shelf and no true minimum.", "top_above_the_reactants_eV": {"rev-vdW-DF2": 1.5, "r²SCAN+rVV10": 1.56, "optB88-vdW": 1.59, "RPBE": 1.52, "range": "0.09 eV, 6% of their mean size (0.09 eV without RPBE)"}, "reaction_energy_eV": {"rev-vdW-DF2": 0.51, "r²SCAN+rVV10": 0.61, "optB88-vdW": 0.52, "RPBE": 0.68, "range": "0.17 eV, 29% of their mean size (0.10 eV without RPBE)", "signs": "agree"}, "rates": {"about": "By transition-state theory, at kT/h over the highest in free energy of the top and the two sides, with no tunnelling, diffusion or count of equivalent paths. Where two fragments meet, a constant is per site, and is to be multiplied by both coverages. The adsorbate's atoms vibrate harmonically on a rigid slab, with imaginary modes and those under 50 cm⁻¹ raised to that, which understates the entropy of what is loosely bound.", "°C": [200, 300, 400], "forward": {"rev-vdW-DF2_zero_point_change_to_the_top_eV": -0.06, "rev-vdW-DF2_prefactor_over_the_top_at_300_°C_per_s": "1.9e+12", "log10_rate_constant_per_s": {"rev-vdW-DF2": [-3.1, -0.4, 1.5], "r²SCAN+rVV10": [-3.7, -0.9, 1.1], "optB88-vdW": [-3.9, -1.1, 0.9], "RPBE": [-3.2, -0.5, 1.4], "range": [0.8, 0.7, 0.6], "range_without_RPBE": [0.8, 0.7, 0.6]}}, "backward": {"rev-vdW-DF2_zero_point_change_to_the_top_eV": -0.03, "rev-vdW-DF2_prefactor_over_the_top_at_300_°C_per_s": "6.2e+12", "log10_rate_constant_per_s": {"rev-vdW-DF2": [2.5, 4.4, 5.6], "r²SCAN+rVV10": [3.0, 4.7, 5.9], "optB88-vdW": [1.8, 3.7, 5.1], "RPBE": [4.2, 5.7, 6.8], "range": [2.4, 2.0, 1.7], "range_without_RPBE": [1.2, 1.0, 0.8]}}}, "in_rev-vdW-DF2": {"apart": {"SiBr2CH3*": "Si to 1 Mo and 1 Si; Br to 1 Mo (×2)", "SiBr2*": "Br to 1 Mo (×2); Si to 2 Mo and 2 Si", "CH3*": "C to 1 Mo and 1 Si; H to 1 Mo"}, "along_the_path": {"before": {"eV_against_the_top_on_the_structures_mesh": -1.31, "parting_C1–Si5_Å": 1.88, "bonded": "Si to 1 Mo; Br to 1 Mo"}, "top": {"eV_against_the_top_on_the_structures_mesh": 0.0, "parting_C1–Si5_Å": 2.4, "bonded": "C to 1 Mo and 1 Si; H to 1 Mo; Si to 1 Mo and 1 Si; Br to 1 Mo"}, "after": {"eV_against_the_top_on_the_structures_mesh": -0.28, "parting_C1–Si5_Å": 3.07, "bonded": "C to 1 Mo and 1 Si; H to 1 Mo; Si to 1 Mo and 2 Si; Br to 1 Mo"}}, "at_the_top": {"bonds_to_the_slab_Å": {"C1–Si(s)": [2.42], "C1–Mo(s)": [2.48], "H2–Mo(s)": [1.94], "Si5–Mo(s)": [2.46], "Si5–Si(s)": [2.49], "Br7–Mo(s)": [2.75]}, "own_bonds_Å": {"C1–H2": 1.19, "C1–H3": 1.1, "C1–H4": 1.1, "C1–Si5": 2.4, "Si5–Br6": 2.28, "Si5–Br7": 2.54}, "bader_charge_e": -0.66, "bader_charges_e": {"C1": -0.48, "H2": -0.05, "H3": 0.04, "H4": 0.04, "Si5": 0.91, "Br6": -0.62, "Br7": -0.51}, "work_function_eV": {"clean": 4.45, "with_it": 4.75}, "d_band_centre_of_the_bonded_atoms_when_clean_eV": -0.11, "largest_move_of_a_slab_atom_Å": 0.16, "wavenumbers_cm-1": "148i 41 46 65 98 122 129 187 206 216 282 352 430 624 826 1256 1295 1475 2082 2924 3018", "structure_Å": "C1 0.00 0.00 2.08; H2 -1.16 0.00 1.86; H3 0.07 -0.92 2.68; H4 0.04 0.89 2.74; Si5 2.36 0.46 2.06; Br6 2.45 1.15 4.24; Br7 2.69 -2.01 2.55; Si(s) 1.21 -0.38 0.02; Mo(s) -1.22 0.16 -0.08; Mo(s) 3.00 1.55 -0.05; Mo(s) 2.21 -2.78 -0.04"}}, "run_times": ["a search for a fragment's poses with the learned potential PET-MAD (91 atoms): 378 s on 16 vCPUs (Intel Xeon).", "a search for a step's saddles with the learned potential PET-MAD (91 atoms): 1,944 s on 16 vCPUs (Intel Xeon).", "rev-vdW-DF2 search for a saddle and its ends in our DFT code, with the learned potential PET-MAD choosing the steps, 2 runs (91 atoms): 1,023 to 1,927 s each on 16 vCPUs (AMD EPYC, Intel Xeon).", "rev-vdW-DF2 relaxation of a slab in our DFT code (84 atoms): 23 s on 16 vCPUs (AMD EPYC).", "rev-vdW-DF2 single point on a slab in our DFT code, with a search for lower electronic states, 3 runs (84 to 91 atoms): 23 to 313 s each on 16 vCPUs (AMD EPYC).", "r²SCAN+rVV10 single point on a slab in our DFT code, with a search for lower electronic states, 2 runs (84 to 91 atoms): 89 to 246 s each on 16 vCPUs (AMD EPYC, Intel Xeon).", "optB88-vdW single point on a slab in our DFT code, with a search for lower electronic states, 2 runs (84 to 91 atoms): 34 to 54 s each on 16 vCPUs (AMD EPYC).", "RPBE single point on a slab in our DFT code, with a search for lower electronic states, 2 runs (84 to 91 atoms): 37 to 38 s each on 16 vCPUs (AMD EPYC).", "searches for saddles and their ends with a learned potential, and not DFT (91 atoms): 13 s on one shared H100.", "rev-vdW-DF2 force constants of an adsorbate by finite differences in our DFT code, 2 runs (91 atoms): 293 to 769 s each on 16 vCPUs (AMD EPYC, Intel Xeon)."]}